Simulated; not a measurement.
{"formula": "P3N5", "space_group": "C2/c", "property": "large polarons", "method": {"name": "r²SCAN, by Fröhlich's model and Feynman's solution of it, from the band masses, the Born charges and the vibrations at Γ", "program": "dft", "known_error": "In our tests on six simple semiconductors and halides, the electrons' coupling lay within 20% of the value that follows from measurements in five (listed by Devreese, arXiv:cond-mat/0004497) and was half of it in CuCl (whose measured phonon we took from memory), and holes, edges of d or f bands and compounds of Pb, Bi or Po weren't tested."}, "notes": ["Masses are in electron masses, at the polar phonons' energy from each band edge, and α is the Fröhlich coupling. The model leaves out short-range forces, which can trap a carrier whatever its α.", "Here k is in the reciprocal vectors of the cell that is given.", "The remaining notes are on the crystal's structure and ground state.", "A measured crystal that otherwise matches it is reported with a distortion to a lower symmetry, which the calculated one lacks.", "The gap in r²SCAN is typically 20 to 30% too narrow, by our tests."], "values": {"electron_frohlich_coupling": 2.16, "electron_polaron_binding_meV": 206, "electron_polaron_mass_m_e": 1.8, "hole_frohlich_coupling": 1.91, "hole_polaron_binding_meV": 185, "hole_polaron_mass_m_e": 1.6, "mean_longitudinal_polar_phonon_meV": 96}, "structure": {"cell": {"a": 8.132, "b": 5.862, "c": 9.183, "beta": 115.73}, "sites": [["P", "4e", 0, 0.4825, 0.25], ["P", "8f", 0.134, 0.2041, 0.0551], ["N", "4a", 0, 0, 0], ["N", "8f", 0.1315, 0.3612, 0.1914], ["N", "8f", 0.1448, 0.3554, 0.9001]], "relaxed_in": "r²SCAN", "starting_structure": "a measured one from the Crystallography Open Database"}, "ground_state": {"method": "r²SCAN", "program": "dft", "energy_above_hull_meV_per_atom": 0, "magnetic_order": "none"}, "notes_on_the_results": {"notes": ["ε∞ is 3.78 and ε₀ is 8.03, and 1/ε∞ − 1/ε₀, as a mean over directions, is 0.140. The longitudinal polar modes that screen most lie between 51 and 188 meV. One mean stands for them only roughly.", "Electrons, at the zone-boundary point k = (0.5, 0.5, 0): the conductivity mass is 0.99, and α uses ⟨√m⟩² = 1.3. Summed over the polar modes, α is 2.16, and with a mean phonon of 93 meV the length √(ħ/2mω) is 5.6 Å. That is only a few atomic spacings, so the model's values are rough, and the carrier may well trap itself and hop. The polaron is bound by 206 meV, and its mass is 1.8. With the band's anisotropy, the coupling adds to the polaron's mass, to first order, as α = 2.94 would in a round band. By direction and band, the masses run from about 0.42 to 9.2 or more, so one mass stands for them only roughly.", "Holes, at Γ: the conductivity mass is 1.1, and α uses ⟨√m⟩² = 1.1. Summed over the polar modes, α is 1.91, and with a mean phonon of 94 meV the length √(ħ/2mω) is 6.2 Å. The polaron is bound by 185 meV, and its mass is 1.6.", "Each band within 0.12 eV of an edge is calculated out to 0.4 Å⁻¹ from it, and interpolated smoothly between the calculated directions. The conductivity mass is from the carriers' mean squared speed in those bands, by Boltzmann's weights. Their kT is set to two fifths of the phonons' energy, so that a parabolic band's current would be carried at that energy.", "For the coupling and the range of masses, a band is taken as a parabola in each direction, which understates α and the polaron's mass where it flattens further out. Where it doesn't reach the phonons' energy, the parabola is fitted where it comes nearest to that, and is rough. In the coupling, a split-off band counts by its Boltzmann factor at 300 K, or is left out if it's over 0.04 eV away and flat in some direction. A polaron's mass is the conductivity mass times the factor that Feynman's whole solution gives for the ellipsoid that best fits its band.", "The remaining notes are on the crystal's structure and ground state.", "The crystal's relaxation began in space group Cc with 16 atoms in the primitive cell, and ended within 0.03 Å of the higher symmetry of space group C2/c."]}, "run_times": {"this_property": ["r²SCAN DFPT Γ-point phonons, permittivity and Born charges with their ground state (16 atoms, 50 k-points, 50-point k-mesh for the density and further k-points of its own for the field's response): 37 s on 16 vCPUs (AMD EPYC).", "r²SCAN single point with band energies, 2 runs (16 atoms, 50 k-points): 11 s (bands at 105 k-points) and 14 s (bands at 189 k-points) on 16 vCPUs (AMD EPYC).", "r²SCAN single point with band energies (16 atoms, 50 k-points, bands at 190 k-points): 36 s on 4 vCPUs (Intel Xeon).", "Together these used 19 vCPU-minutes."]}}